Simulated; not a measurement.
{"formula": "Sb16Se21S3", "space_group": "P-1", "property": "dielectric response", "method": {"name": "r²SCAN perturbation theory for the field, and r²SCAN+rVV10 finite displacements for the vibrations, at 0 K", "program": "dft", "known_error": "In our tests against measurements, in r²SCAN, electronic permittivities of main-group and closed-shell compounds were typically 4% too high (65 crystals)."}, "notes": ["In our tests on crystals that have gaps under 1.5 eV and no Pb or Bi, the electronic permittivity was up to 40% off.", "The indices and the reflectance, at normal incidence, hold well below the gap and above the vibrations, and the polarisability is by Clausius and Mossotti's relation. A single permittivity is a mean over directions, and the single index and the reflectance follow from the mean electronic permittivity. The principal indices are listed lowest first, and the birefringence is their spread.", "Tensors have x along a and y in the plane of a and b, and a Born tensor is that of the atom at its site's listed position, with a row for each direction of the field. An element's sites are numbered in the structure's order.", "The listed frequencies are harmonic, at Γ and transverse, with each degenerate set given once. Stability away from Γ wasn't calculated.", "The values leave out spin–orbit coupling.", "The remaining notes are on the crystal's structure and ground state.", "Without spin–orbit coupling, a narrow gap in r²SCAN+rVV10 of a compound of Sb, Te, Hg or Tl can be too wide as well as too narrow."], "caution": "Some of these results are doubtful; see the notes after them.", "values": {"static_permittivity": null, "electronic_permittivity": 14.1, "ionic_permittivity": null, "refractive_index": 3.76, "principal_refractive_indices": [3.074, 3.997, 4.124], "birefringence": 1.05, "reflectance_below_the_gap": 0.336, "electronic_polarisability_Å3_per_formula_unit": 214, "static_permittivity_tensor": null, "electronic_permittivity_tensor": [[16.3, 0.5, 0.01], [0.5, 16.7, 0], [0.01, 0, 9.45]], "born_charges_e": [{"site": "Sb1", "mean": 4.77, "tensor": [[6.63, -0.72, 1.38], [-0.85, 6.02, -0.89], [0.01, -0.03, 1.68]]}, {"site": "Sb2", "mean": 4.51, "tensor": [[4.77, 1.44, 0.5], [1.47, 6.26, -0.1], [0.32, -0.39, 2.5]]}, {"site": "Sb3", "mean": 4.53, "tensor": [[4.69, 1.4, -0.58], [1.36, 6.34, 0.2], [-0.19, 0.32, 2.55]]}, {"site": "Sb4", "mean": 4.65, "tensor": [[6.49, -0.33, -1.1], [-0.62, 5.54, 0.97], [0.06, 0.05, 1.93]]}, {"site": "Sb5", "mean": 4.62, "tensor": [[5.08, 1.24, -0.84], [1.37, 6.23, 0.45], [-0.54, 0.37, 2.56]]}, {"site": "Sb6", "mean": 4.81, "tensor": [[6.28, -0.76, -0.88], [-0.57, 6.24, 0.54], [0.38, -0.27, 1.91]]}, {"site": "Sb7", "mean": 4.54, "tensor": [[5.04, 1.17, 0.48], [1.34, 6.07, -0.32], [0.35, -0.22, 2.53]]}, {"site": "Sb8", "mean": 4.43, "tensor": [[6.42, -0.49, 1.19], [-0.55, 5.07, -1.41], [0.04, -0.22, 1.8]]}, {"site": "Sb9", "mean": 4.79, "tensor": [[6.57, -0.77, 1.13], [-0.5, 5.93, -0.74], [-0.09, 0.02, 1.88]]}, {"site": "Sb10", "mean": 4.46, "tensor": [[5.12, 1.62, 0.3], [1.65, 5.84, -0.49], [0.33, -0.07, 2.41]]}, {"site": "Sb11", "mean": 4.56, "tensor": [[5.21, 1.53, -0.47], [1.51, 5.88, 0.45], [-0.42, 0.1, 2.58]]}, {"site": "Sb12", "mean": 4.42, "tensor": [[6.56, -0.61, -1.34], [-0.56, 4.96, 1.42], [0.01, 0.29, 1.74]]}, {"site": "Sb13", "mean": 4.38, "tensor": [[5.43, -0.94, -1.99], [-0.87, 5.92, 0.71], [-0.36, -0.09, 1.79]]}, {"site": "Sb14", "mean": 4.48, "tensor": [[5.16, 1.27, -0.46], [1.21, 5.93, 0.52], [-0.4, 0.31, 2.36]]}, {"site": "Sb15", "mean": 4.74, "tensor": [[5.2, 1.37, 0.76], [1.16, 6.25, -0.47], [0.36, -0.24, 2.76]]}, {"site": "Sb16", "mean": 4.49, "tensor": [[5.62, -0.88, 1.76], [-0.95, 6.03, -0.71], [0.18, 0.13, 1.83]]}, {"site": "Se1", "mean": -3.22, "tensor": [[-3.86, -0.09, 0.98], [-0.08, -4.03, -0.56], [0.82, -0.54, -1.75]]}, {"site": "Se2", "mean": -2.77, "tensor": [[-3.29, -0.25, -0.95], [-0.22, -3.76, 0.82], [-0.04, -0.05, -1.27]]}, {"site": "Se3", "mean": -3.13, "tensor": [[-3.98, -0.45, -0.35], [-0.34, -4.13, 0.08], [-0.43, 0.17, -1.27]]}, {"site": "Se4", "mean": -3.08, "tensor": [[-4.17, -0.39, 0.14], [-0.28, -3.91, 0.13], [0.21, 0.04, -1.17]]}, {"site": "Se5", "mean": -3.16, "tensor": [[-3.81, -0.07, -0.83], [-0.11, -3.84, 0.62], [-0.79, 0.59, -1.83]]}, {"site": "Se6", "mean": -2.7, "tensor": [[-3.17, -0.28, 0.92], [-0.28, -3.62, -0.78], [0.02, 0.04, -1.3]]}, {"site": "Se7", "mean": -3.21, "tensor": [[-3.99, 0.04, -0.89], [0, -3.98, 0.67], [-0.87, 0.61, -1.65]]}, {"site": "Se8", "mean": -3.07, "tensor": [[-3.6, 0.02, 0.06], [-0.3, -4.43, 0.32], [-0.04, 0.3, -1.19]]}, {"site": "Se9", "mean": -3.34, "tensor": [[-4.3, -0.24, 0.14], [-0.22, -4.4, -0.12], [0.3, -0.16, -1.32]]}, {"site": "Se10", "mean": -2.8, "tensor": [[-3.48, -0.21, -1.07], [-0.23, -3.68, 0.75], [0.11, -0.04, -1.25]]}, {"site": "Se11", "mean": -3.22, "tensor": [[-3.96, -0.04, 0.95], [-0.01, -3.98, -0.7], [0.76, -0.59, -1.72]]}, {"site": "Se12", "mean": -2.78, "tensor": [[-3.42, -0.25, -1.09], [-0.34, -3.63, 0.71], [0.05, -0.04, -1.3]]}, {"site": "Se13", "mean": -3.29, "tensor": [[-4.06, -0.35, 0.24], [-0.31, -4.5, -0.12], [0.17, -0.2, -1.3]]}, {"site": "Se14", "mean": -3.06, "tensor": [[-4.09, -0.41, -0.15], [-0.16, -3.91, -0.19], [-0.18, -0.06, -1.17]]}, {"site": "Se15", "mean": -2.79, "tensor": [[-3.56, -0.3, 1.15], [-0.33, -3.51, -0.64], [0.02, -0.1, -1.29]]}, {"site": "Se16", "mean": -2.79, "tensor": [[-3.38, -0.33, 1.06], [-0.27, -3.72, -0.76], [-0.02, 0, -1.26]]}, {"site": "Se17", "mean": -3.31, "tensor": [[-4.22, -0.38, -0.19], [-0.43, -4.36, 0.21], [-0.22, 0.17, -1.35]]}, {"site": "Se18", "mean": -3.12, "tensor": [[-3.79, -0.16, -0.92], [-0.13, -3.89, 0.64], [-0.86, 0.57, -1.67]]}, {"site": "Se19", "mean": -3.03, "tensor": [[-3.68, -0.1, -0.06], [-0.26, -4.23, -0.2], [0.05, -0.18, -1.18]]}, {"site": "Se20", "mean": -2.74, "tensor": [[-3.47, -0.38, -1.07], [-0.32, -3.45, 0.6], [0, 0.04, -1.28]]}, {"site": "Se21", "mean": -3.22, "tensor": [[-4.02, -0.02, 0.93], [-0.08, -3.89, -0.71], [0.93, -0.58, -1.73]]}, {"site": "S1", "mean": -3.01, "tensor": [[-3.83, -0.23, 1.18], [-0.28, -3.92, -0.75], [-0.04, 0.07, -1.29]]}, {"site": "S2", "mean": -3.18, "tensor": [[-3.58, -0.31, 0.8], [-0.29, -3.91, -0.55], [0.62, -0.46, -2.06]]}, {"site": "S3", "mean": -3.18, "tensor": [[-3.56, -0.37, -0.82], [-0.32, -3.79, 0.42], [-0.59, 0.35, -2.19]]}], "infrared_active_frequencies_cm-1": [19, 29, 33, 36, 37, 38, 39, 40, 41, 44, 45, 47, 48, 49, 49, 50, 52, 53, 53, 55, 56, 58, 60, 61, 61, 62, 63, 64, 65, 67, 68, 68, 70, 76, 78, 79, 79, 80, 80, 84, 86, 86, 87, 88, 88, 90, 92, 92, 92, 98, 98, 101, 102, 104, 105, 109, 109, 113, 117, 119, 120, 123, 126, 126, 128, 129, 131, 135, 138, 139, 144, 145, 147, 149, 150, 150, 152, 153, 154, 160, 161, 162, 163, 164, 165, 168, 169, 171, 171, 172, 176, 178, 179, 182, 185, 187, 187, 192, 194, 195, 196, 199, 200, 202, 203, 208, 211, 213, 213, 218, 218, 224, 227, 233, 283, 308, 313], "permittivity_that_each_adds": null, "other_optical_frequencies_cm-1": [33, 33, 38, 38, 40, 40, 41, 42, 44, 44, 44, 45, 48, 49, 51, 53, 54, 54, 55, 56, 57, 59, 61, 62, 62, 63, 64, 67, 67, 68, 70, 73, 75, 77, 78, 79, 80, 81, 84, 84, 86, 87, 88, 89, 90, 93, 94, 96, 98, 100, 100, 101, 103, 104, 105, 107, 111, 112, 113, 115, 116, 117, 118, 119, 121, 121, 123, 126, 127, 128, 130, 131, 139, 144, 145, 147, 150, 151, 153, 154, 154, 155, 158, 159, 161, 163, 165, 166, 167, 172, 172, 174, 174, 176, 180, 182, 184, 186, 188, 188, 190, 196, 196, 198, 201, 203, 203, 206, 206, 209, 211, 213, 213, 215, 217, 222, 234, 282, 307, 312], "highest_polar_longitudinal_frequency_cm-1": 314}, "structure": {"cell": {"a": 14.046, "b": 14.048, "c": 14.379, "alpha": 108.29, "beta": 108.12, "gamma": 111.15}, "sites": [["Sb", "2i", 0.0374, 0.3669, 0.0291], ["Sb", "2i", 0.1047, 0.6399, 0.361], ["Sb", "2i", 0.1174, 0.1548, 0.1432], ["Sb", "2i", 0.1166, 0.2883, 0.5305], ["Sb", "2i", 0.1318, 0.0984, 0.8561], ["Sb", "2i", 0.1358, 0.9582, 0.4696], ["Sb", "2i", 0.155, 0.6147, 0.6472], ["Sb", "2i", 0.2123, 0.8844, 0.9696], ["Sb", "2i", 0.2896, 0.6173, 0.032], ["Sb", "2i", 0.3429, 0.8817, 0.358], ["Sb", "2i", 0.3628, 0.3984, 0.1414], ["Sb", "2i", 0.3682, 0.5397, 0.5307], ["Sb", "2i", 0.3833, 0.2131, 0.4689], ["Sb", "2i", 0.3842, 0.3445, 0.8531], ["Sb", "2i", 0.4035, 0.8698, 0.6456], ["Sb", "2i", 0.4604, 0.133, 0.97], ["Se", "2i", 0.0305, 0.9, 0.054], ["Se", "2i", 0.053, 0.8621, 0.7908], ["Se", "2i", 0.0972, 0.1549, 0.6286], ["Se", "2i", 0.0987, 0.6536, 0.8735], ["Se", "2i", 0.1016, 0.4743, 0.447], ["Se", "2i", 0.1381, 0.4453, 0.7101], ["Se", "2i", 0.148, 0.7811, 0.5556], ["Se", "2i", 0.1538, 0.0962, 0.3726], ["Se", "2i", 0.1534, 0.6006, 0.1298], ["Se", "2i", 0.1952, 0.3899, 0.2097], ["Se", "2i", 0.2206, 0.3514, 0.9453], ["Se", "2i", 0.3025, 0.1098, 0.7896], ["Se", "2i", 0.3459, 0.8998, 0.871], ["Se", "2i", 0.3509, 0.4056, 0.6268], ["Se", "2i", 0.3623, 0.0532, 0.2909], ["Se", "2i", 0.3904, 0.6977, 0.7104], ["Se", "2i", 0.3989, 0.3458, 0.369], ["Se", "2i", 0.4028, 0.0328, 0.5559], ["Se", "2i", 0.4059, 0.8506, 0.1272], ["Se", "2i", 0.4451, 0.638, 0.2116], ["Se", "2i", 0.4721, 0.6016, 0.9486], ["S", "2i", 0.1203, 0.8086, 0.3025], ["S", "2i", 0.2683, 0.1525, 0.0448], ["S", "2i", 0.3462, 0.7323, 0.4548]], "relaxed_in": "r²SCAN+rVV10", "starting_structure": "an ordered model of a disordered alloy, made by putting other elements into a structure from the Materials Project or the Crystallography Open Database and relaxing it with the learned potential PET-OMat"}, "ground_state": {"method": "r²SCAN+rVV10", "program": "dft", "energy_above_hull_meV_per_atom": 2, "magnetic_order": "none"}, "notes_on_the_results": {"notes": ["The least direct gap is only 1.22 eV in r²SCAN+rVV10, whose gaps are usually too narrow, so the electronic permittivity and the figures that grow with it may be too large. In our tests r²SCAN's ε∞ was 7% above measurement in GaAs, but 29% in Cu₂O, whose band edge has d states.", "The static permittivity is too unsure to count as a result. It rests on a soft polar vibration, at about 37 cm⁻¹, which may need a finer k-mesh than this calculation has. As calculated, the static permittivity would be principal values of 12.4, 93.9 and 100, with a mean of 68.8. The lowest vibration that adds 0.1 or more is at 29 cm⁻¹ (kinetic energy 54% Sb and 43% Se). The polar vibrations' mean frequency, weighted by what each adds and taken over inverse squares, is only roughly 55 cm⁻¹.", "The lowest optical vibration's kinetic energy is 60% Sb and 37% Se, and the highest one's 82% S and 17% Sb.", "The lowest vibration at Γ, at 19 cm⁻¹, is too near zero to tell whether the crystal would distort.", "The structure's symmetry forbids piezoelectricity."]}, "run_times": {"this_property": ["r²SCAN+rVV10 finite-difference Γ-point phonons with their ground state (80 atoms, 18 k-points): 7.5 h on 16 vCPUs (AMD EPYC).", "r²SCAN DFPT permittivity and Born charges with their ground state (80 atoms, 18 k-points, further k-points of its own for the field's response): 74 s on one H100 GPU.", "Together these used 119 vCPU-hours and 74 s of an H100."]}}